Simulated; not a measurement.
{"formula": "BiInO3", "space_group": "Pnma", "property": "thermal expansion", "method": {"name": "the quasi-harmonic approximation to first order (Grüneisen's relation), by finite displacements in r²SCAN", "program": "The DFT code for the forces and stresses, with our own scripts for the phonons and their sums", "known_error": "In our test of r²SCAN on 31 insulators without moments, mostly simple and all bonded in three dimensions, the mean coefficient near 300 K was typically 9% from the measured one, and nine in ten were within 20%, while the seven whose axes were compared, all uniaxial, were typically 1 × 10⁻⁶/K off along an axis and 4 at worst, which a crystal that expands more may exceed."}, "notes": ["The phonons are frozen waves at 4 special wavevectors, in supercells of up to 40 atoms, with the crystal pulled and pushed by up to 0.8%.", "The modes and the stiffness are kept as at 0 K, so above 300 K a real crystal's coefficient usually rises further than these do.", "The full quasi-harmonic approximation, which lets the crystal soften as it swells and here, as a simplification, takes each frequency as a straight line in the strain, tends to overshoot in insulators.", "The listed modes are at the volume of 0 K, and their Grüneisen parameters are for pressure from all sides. A single mode's is less sure than a group's, above all at a low frequency.", "Left out are defects, melting and other changes of phase, and any anharmonicity beyond the modes' shift with strain.", "A mean coefficient is over the directions, and at one temperature unless a range is named. The bulk moduli are Reuss's bound. Those at 0 and 300 K are the static lattice's at those temperatures' volumes, so they have only the softening that comes from swelling. The modes are grouped by frequency, and their Grüneisen parameters are weighted by heat capacity. Those, the thermal pressures and any compliances are at the volume of 0 K with zero-point motion, and the mean coefficient is the thermal pressure over three times the modulus there.", "Wavevectors q are in the reciprocal axes of the conventional cell.", "The vibrations are calculated without spin–orbit coupling, which can shift them with such heavy atoms.", "The remaining notes are on the crystal's structure and ground state.", "A real form can lie above another if it is made at high pressure or temperature. DFT can also misrank two forms, as r²SCAN puts rutile above anatase, and hcp Co above bcc.", "With spin–orbit coupling a gap in r²SCAN is usually too narrow, so it needn't be nearer the real one than the gap without."], "values": {"mean_linear_expansion_at_300_K_1e-6_per_K": 7.7, "expansion_by_axis_at_300_K_1e-6_per_K": {"a": 0.0, "b": 11.5, "c": 11.6}, "thermal_pressure_by_axis_at_300_K_MPa_per_K": {"a": 2.5, "b": 3.6, "c": 3.8}, "compliances_at_0_K_per_TPa": {"S11": 6.18, "S22": 7.83, "S33": 6.55, "S12": -2.58, "S13": -1.62, "S23": -2.62}, "mean_linear_expansion_by_temperature_1e-6_per_K": {"100 K": 3.8, "200 K": 6.5, "300 K": 7.7, "400 K": 8.3, "500 K": 8.6, "700 K": 8.9, "1000 K": 9.1, "1300 K": 9.1}, "mean_linear_expansion_from_300_to_1000_K_1e-6_per_K": 8.7, "fully_quasi_harmonic_expansion_at_300_K_1e-6_per_K": 8.0, "mean_gruneisen_parameter_at_300_K": 1.32, "mean_frequency_by_third_of_the_modes_cm-1": {"lowest": 101, "middle": 241, "highest": 464}, "gruneisen_parameter_by_third_of_the_modes": {"lowest": 1.3, "middle": 1.2, "highest": 1.6}, "part_of_mean_expansion_by_third_of_the_modes_1e-6_per_K": {"lowest": 2.9, "middle": 2.4, "highest": 2.4}, "thermal_pressure_at_300_K_MPa_per_K": 3.3, "zero_point_swelling_percent_of_volume": 0.56, "volume_at_300_K_Å3_per_atom": 13.87, "density_at_300_K_g_per_cm3": 8.9, "static_bulk_modulus_GPa": 148, "bulk_modulus_at_0_K_GPa": 145, "bulk_modulus_at_300_K_GPa": 142, "heat_capacity_at_constant_pressure_at_300_K_J_per_K_mol_atoms": 21.3, "specific_heat_at_300_K_J_per_g_K": 0.287, "calculated_wavevectors": [{"at": "q = (0, 1/2, 0)", "percent_of_zone": 25.0, "modes_as_cm-1_and_gruneisen_parameter": [[50, 1.9], [50, 1.9], [52, 1.8], [52, 1.8], [66, 2.4], [66, 2.4], [76, 1.6], [76, 1.6], [97, 1.4], [97, 1.4], [97, 1.8], [97, 1.8], [119, 0.9], [119, 0.9], [123, 1.6], [123, 1.6], [153, 0.3], [153, 0.3], [161, 1.4], [161, 1.4], [176, 1.1], [176, 1.1], [200, 1.49], [200, 1.49], [203, 1.31], [203, 1.31], [219, 1.12], [219, 1.12], [225, 1.09], [225, 1.09], [249, 0.57], [249, 0.57], [254, 0.68], [254, 0.68], [258, 0.64], [258, 0.64], [335, 2.15], [335, 2.15], [341, 1.51], [341, 1.51], [378, 1.18], [378, 1.18], [390, 2.09], [390, 2.09], [413, 1.14], [413, 1.14], [430, 2.39], [430, 2.39], [459, 1.96], [459, 1.96], [466, 1.4], [466, 1.4], [477, 1.04], [477, 1.04], [515, 1.21], [515, 1.21], [553, 1.48], [553, 1.48], [559, 1.66], [559, 1.66]]}, {"at": "q = (1/2, 1/2, 0)", "percent_of_zone": 25.0, "modes_as_cm-1_and_gruneisen_parameter": [[51, 1.9], [51, 1.9], [51, 1.9], [51, 1.9], [77, 1.2], [77, 1.2], [77, 1.2], [77, 1.2], [88, 1.2], [88, 1.2], [88, 1.2], [88, 1.2], [138, 1.5], [138, 1.5], [138, 1.5], [138, 1.5], [164, 1.0], [164, 1.0], [164, 1.0], [164, 1.0], [175, 1.07], [175, 1.07], [175, 1.07], [175, 1.07], [186, 0.95], [186, 0.95], [186, 0.95], [186, 0.95], [227, 0.67], [227, 0.67], [227, 0.67], [227, 0.67], [263, 1.05], [263, 1.05], [263, 1.05], [263, 1.05], [343, 1.58], [343, 1.58], [343, 1.58], [343, 1.58], [386, 1.37], [386, 1.37], [386, 1.37], [386, 1.37], [434, 1.93], [434, 1.93], [434, 1.93], [434, 1.93], [458, 1.82], [458, 1.82], [458, 1.82], [458, 1.82], [480, 1.26], [480, 1.26], [480, 1.26], [480, 1.26], [567, 1.48], [567, 1.48], [567, 1.48], [567, 1.48]]}, {"at": "q = (0, 1/2, 1/2)", "percent_of_zone": 25.0, "modes_as_cm-1_and_gruneisen_parameter": [[50, 3.5], [50, 3.5], [51, 1.9], [51, 1.9], [73, 1.7], [73, 1.7], [79, 0.8], [79, 0.8], [80, 0.3], [80, 0.3], [87, 0.6], [87, 0.6], [143, 1.1], [143, 1.1], [147, 1.3], [147, 1.3], [155, 0.9], [155, 0.9], [166, 1.1], [166, 1.1], [166, 1.5], [166, 1.5], [177, 1.35], [177, 1.35], [177, 1.22], [177, 1.22], [191, 0.92], [191, 0.92], [229, 1.27], [229, 1.27], [238, 0.64], [238, 0.64], [246, 0.4], [246, 0.4], [252, 0.71], [252, 0.71], [347, 1.51], [347, 1.51], [356, 1.44], [356, 1.44], [359, 1.86], [359, 1.86], [391, 1.94], [391, 1.94], [415, 1.67], [415, 1.67], [426, 2.35], [426, 2.35], [443, 1.77], [443, 1.77], [452, 1.87], [452, 1.87], [494, 0.86], [494, 0.86], [527, 1.15], [527, 1.15], [557, 1.56], [557, 1.56], [573, 1.43], [573, 1.43]]}, {"at": "q = (1/2, 1/2, 1/2)", "percent_of_zone": 25.0, "modes_as_cm-1_and_gruneisen_parameter": [[58, 1.6], [58, 1.6], [58, 1.6], [58, 1.6], [79, 0.8], [79, 0.8], [79, 0.8], [79, 0.8], [90, 1.1], [90, 1.1], [90, 1.1], [90, 1.1], [119, 0.6], [119, 0.6], [119, 0.6], [119, 0.6], [151, 0.5], [151, 0.5], [151, 0.5], [151, 0.5], [168, 1.5], [168, 1.5], [168, 1.5], [168, 1.5], [196, 1.36], [196, 1.36], [196, 1.36], [196, 1.36], [230, 0.92], [230, 0.92], [230, 0.92], [230, 0.92], [259, 0.96], [259, 0.96], [259, 0.96], [259, 0.96], [348, 1.96], [348, 1.96], [348, 1.96], [348, 1.96], [381, 1.12], [381, 1.12], [381, 1.12], [381, 1.12], [423, 1.94], [423, 1.94], [423, 1.94], [423, 1.94], [457, 1.76], [457, 1.76], [457, 1.76], [457, 1.76], [495, 1.41], [495, 1.41], [495, 1.41], [495, 1.41], [567, 1.37], [567, 1.37], [567, 1.37], [567, 1.37]]}]}, "measured": ["Measured: volume 13.99 Å³/atom (diffraction)."], "structure": {"cell": {"a": 6.038, "b": 8.125, "c": 5.6}, "sites": [["Bi", "4c", 0.0409, 0.25, 0.4881], ["In", "4a", 0, 0, 0], ["O", "4c", 0.4548, 0.25, 0.6327], ["O", "8d", 0.1842, 0.5576, 0.6701]], "relaxed_in": "r²SCAN", "starting_structure": "a calculated one from the Materials Project"}, "ground_state": {"method": "r²SCAN", "program": "dft", "energy_above_hull_meV_per_atom": 36, "magnetic_order": "none"}, "notes_on_the_results": {"notes": ["As a check, a set that samples the zone more coarsely (one special wavevector, in a supercell of 40 atoms) gives a mean coefficient of 7.7 × 10⁻⁶/K and a mean Grüneisen parameter of 1.31, both at 300 K. Along an axis the two sets' coefficients differ by up to 1.5 × 10⁻⁶/K. Both sets were chosen by the learned potential PET-MAD, which gives 8.2 × 10⁻⁶/K for the mean coefficient at 300 K, on a structure that the potential relaxed and DFT didn't.", "In the coarser set of wavevectors, the Grüneisen parameters of the groups of modes differ by up to 0.10, and their mean frequencies by up to 2%.", "No mode at these wavevectors has a negative Grüneisen parameter.", "In DFT the crystal has no imaginary mode at the wavevectors that were calculated for these numbers, near the volume that zero-point motion gives it. It is stable throughout the zone in the learned potential PET-MAD, on a structure that the potential relaxed and DFT didn't. But in the learned potential PET-OMat, which relaxes the structure in place of DFT, the crystal has an imaginary mode of 32i cm⁻¹ at rest or under a slight strain. None of the distortions that DFT tried, which a separate search in learned potentials chose and which were frozen in with nothing relaxed, lowers its energy by as much as 0.3 meV per atom. If it has a very soft mode after all, so few wavevectors miss what that adds.", "A separate calculation of its harmonic spectrum, by frozen waves, found no imaginary mode at its own wavevectors.", "The remaining notes are on the crystal's structure and ground state.", "Another structure of this formula, one from the Materials Project in space group Pna2_1, lies 8 meV per atom below the crystal.", "Without spin–orbit coupling, a wide gap in r²SCAN of an oxide of Bi is typically within about 10% of the measured edge of absorption."]}, "run_times": {"this_property": ["The learned potential PET-OMAD, relaxation, and quasi-harmonic phonons in supercells (20-atom unit cell): 5.4 min on 4 vCPUs (AMD EPYC).", "The learned potential PET-MAD, relaxation, and quasi-harmonic phonons in supercells (20-atom unit cell): 6.0 min on 4 vCPUs (AMD EPYC).", "The learned potential PET-OMat, relaxation, and quasi-harmonic phonons in supercells (20-atom unit cell): 5.3 min on 4 vCPUs (AMD EPYC).", "The learned potential PET-MAD, search for soft phonons and shears in small supercells, with nothing relaxed (20-atom unit cell, 8 irreducible q-points): 44 s on 4 vCPUs (AMD EPYC).", "The learned potential PET-OMat, search for soft phonons and shears in small supercells, with nothing relaxed (20-atom unit cell, 8 irreducible q-points): 31 s on 4 vCPUs (AMD EPYC).", "r²SCAN single point, 32 runs (20 atoms): from 13 s (90 k-points) to 34 s (144 k-points) on 4 vCPUs (AMD EPYC), summing to 9.7 min.", "r²SCAN single point, 195 runs: from 8 s (20 atoms, 144 k-points) to 49 s (40 atoms, 36 k-points) on 16 vCPUs (AMD EPYC), summing to 1.8 h.", "Together these used 30 vCPU-hours."]}}